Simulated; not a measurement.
{"formula": "Fe8RhS8", "space_group": "Fmmm", "property": "magnetic moments under pressure", "method": {"name": "r²SCAN, from cells of slightly less and more volume with the shape and atoms relaxed, at 0 K", "program": "dft", "known_error": "In our tests of r²SCAN on three strongly magnetic metals, the net moment's fall with pressure was within 12% of the measured one in two of them, but three times too small in YFe₂, and in 29 crystals whose d ln m/d ln V was 1 or more, another meta-GGA found no magnetic order in half, and typically differed by a factor of two in the rest."}, "notes": ["The remaining notes are on the crystal's structure and ground state.", "r²SCAN can give a metal moments that are too large, or that the real one lacks, and can choose the wrong order."], "structure": {"cell": {"a": 10.208, "b": 10.332, "c": 10.651}, "sites": [["Fe", "32p", 0.1231, 0.1208, 0.3722], ["Rh", "4a", 0, 0, 0], ["S", "8f", 0.25, 0.25, 0.25], ["S", "8g", 0.2408, 0, 0], ["S", "8h", 0, 0.245, 0], ["S", "8i", 0, 0, 0.2271]], "relaxed_in": "r²SCAN", "starting_structure": "a guess, made by putting other elements into another crystal's structure, and relaxing or resizing it with learned potentials"}, "values": {"log_moment_slope_with_log_volume": 0.57, "hydrostatic_bulk_modulus_GPa": 80.0}, "ground_state": {"method": "r²SCAN", "program": "dft", "energy_above_hull_meV_per_atom": 24, "magnetic_order": "antiferromagnetic"}, "notes_on_the_results": {"notes": ["With 2% less and more volume (steps of 0.02 in ln V), and the shape and atoms relaxed, in the same magnetic order, the pressure changes by +1.67 and −1.53 GPa, which is a bulk modulus of 80.0 GPa. Each 1% of volume changes a by 0.28%, b by 0.41% and c by 0.30%.", "The integral of the spin density's size, which is 1.56 μB per atom, changes by −1.21% when squeezed and by +1.09% when stretched, so d ln m/d ln V is 0.57.", "The remaining notes are on the crystal's structure and ground state.", "The crystal's relaxation began in space group Fm-3m with 17 atoms in the primitive cell, and didn't keep that symmetry."]}, "run_times": {"this_property": ["r²SCAN relaxation in a fixed cell, 8 runs (34 atoms, 150 k-points, spin-polarised): from 93 s (2 steps) to 3.5 min (4 steps) on 16 vCPUs, summing to 20 min."]}}